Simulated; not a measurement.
{"series": "Ions by the loss of X from Mo(CO)3X, in the gas", "what_changes": "the ligand X", "about": "These values are gathered from the members' own records, and the series may have further members that aren't given here. A pair of members is compared in the methods that have both. The methods disagree on it if two put it in opposite orders, each by more than any stated margin, and it's otherwise too close to tell if one is within that margin. Signs are counted likewise. A percentage is null where the mean size is within the margin. Agreement between methods doesn't show that they're right.", "quantities": [{"quantity": "the threshold at 0 K of dissociative attachment, with the electron on what is lost, in eV", "methods_and_checks": ["A threshold is the least energy that an electron has to bring for the parts at rest, with no barrier or resonance calculated, and a negative one means that the step gives out energy. Single points in PySCF, in a triple-zeta basis with diffuse functions (quadruple zeta for CCSD(T)), on ωB97X-D3(BJ) structures, with a shared spin–orbit shift and, unless the value is vertical, zero-point energy. A member may never have been made. Each ion has the lowest form that any start reached. Other isomers weren't searched for, and may lie lower. Thresholds of attachment aren't checked against measurements."], "members": [{"member": "e⁻ + MoCp(CO)3 → Mo(CO)3 + Cp⁻ (X = Cp)", "ωB97M-V": 2.27, "PBE0-D3(BJ)": 2.09, "r²SCAN-D4": 2.0, "B2GP-PLYP-D3(BJ)": 2.21}, {"member": "e⁻ + MoH(CO)3 → Mo(CO)3 + H⁻ (X = H)", "ωB97M-V": 1.09, "PBE0-D3(BJ)": 1.07, "r²SCAN-D4": 1.04, "B2GP-PLYP-D3(BJ)": 1.0, "CCSD(T)": 0.94}, {"member": "e⁻ + MoMe(CO)3 → Mo(CO)3 + CH3⁻ (X = Me)", "ωB97M-V": 1.71, "PBE0-D3(BJ)": 1.74, "r²SCAN-D4": 1.76, "B2GP-PLYP-D3(BJ)": 1.58, "CCSD(T)": 1.54}, {"member": "e⁻ + MoCl(CO)3 → Mo(CO)3 + Cl⁻ (X = Cl)", "ωB97M-V": 0.19, "PBE0-D3(BJ)": 0.09, "r²SCAN-D4": 0.09, "B2GP-PLYP-D3(BJ)": 0.01, "CCSD(T)": 0.07}, {"member": "e⁻ + MoBr(CO)3 → Mo(CO)3 + Br⁻ (X = Br)", "ωB97M-V": -0.11, "PBE0-D3(BJ)": -0.21, "r²SCAN-D4": -0.21, "B2GP-PLYP-D3(BJ)": -0.24, "CCSD(T)": -0.24}], "agreement": {"margin": 0.05, "all methods": {"on_each_member's_sign": {"agree": 4, "disagree": 0, "too_close_to_tell": 1}, "on_each_pair's_order": {"agree": 10, "disagree": 0}}, "PBE0-D3(BJ) against ωB97M-V": {"on_each_member's_sign": {"agree": 5, "disagree": 0}, "on_each_pair's_order": {"agree": 10, "disagree": 0}, "mean_difference": -0.074, "mean_absolute_difference_as_percent_of_the_mean_size": 8.0, "mean_absolute_difference_in_changes_between_members_as_percent_of_their_mean_size": 8.0}, "r²SCAN-D4 against ωB97M-V": {"on_each_member's_sign": {"agree": 5, "disagree": 0}, "on_each_pair's_order": {"agree": 10, "disagree": 0}, "mean_difference": -0.094, "mean_absolute_difference_as_percent_of_the_mean_size": 10.6, "mean_absolute_difference_in_changes_between_members_as_percent_of_their_mean_size": 11.0}, "B2GP-PLYP-D3(BJ) against ωB97M-V": {"on_each_member's_sign": {"agree": 4, "disagree": 0, "too_close_to_tell": 1}, "on_each_pair's_order": {"agree": 10, "disagree": 0}, "mean_difference": -0.118, "mean_absolute_difference_as_percent_of_the_mean_size": 11.0, "mean_absolute_difference_in_changes_between_members_as_percent_of_their_mean_size": 4.5}, "CCSD(T) against ωB97M-V": {"on_each_member's_sign": {"agree": 4, "disagree": 0}, "on_each_pair's_order": {"agree": 6, "disagree": 0}, "mean_difference": -0.143, "mean_absolute_difference_as_percent_of_the_mean_size": 18.4, "mean_absolute_difference_in_changes_between_members_as_percent_of_their_mean_size": 2.7}}}, {"quantity": "the threshold at 0 K of dissociative ionisation, in eV", "methods_and_checks": ["A threshold is the least energy that an electron has to bring for the parts at rest, with no barrier or resonance calculated, and a negative one means that the step gives out energy. Single points in PySCF, in a triple-zeta basis with diffuse functions (quadruple zeta for CCSD(T)), on ωB97X-D3(BJ) structures, with a shared spin–orbit shift and, unless the value is vertical, zero-point energy. A member may never have been made. Each ion has the lowest form that any start reached. Other isomers weren't searched for, and may lie lower. The check that follows covers only the members that are marked as within it. On 16 measured thresholds of dissociative ionisation (of halomethanes, three hydrides and three carbonyls), ωB97M-V is off by a mean of 0.25 eV (2.1%), which passes the limit of 3% that was set beforehand, as do its trends."], "members": [{"member": "e⁻ + MoCp(CO)3 → Mo(CO)3⁺ + Cp + 2 e⁻ (X = Cp)", "ωB97M-V": 11.76, "PBE0-D3(BJ)": 11.9, "r²SCAN-D4": 11.9, "B2GP-PLYP-D3(BJ)": 12.3}, {"member": "e⁻ + MoH(CO)3 → Mo(CO)3⁺ + H + 2 e⁻ (X = H)", "ωB97M-V": 9.57, "PBE0-D3(BJ)": 9.73, "r²SCAN-D4": 9.92, "B2GP-PLYP-D3(BJ)": 9.76, "CCSD(T)": 9.74}, {"member": "e⁻ + MoMe(CO)3 → Mo(CO)3⁺ + CH3 + 2 e⁻ (X = Me)", "ωB97M-V": 9.47, "PBE0-D3(BJ)": 9.74, "r²SCAN-D4": 9.83, "B2GP-PLYP-D3(BJ)": 9.78, "CCSD(T)": 9.68}, {"member": "e⁻ + MoCl(CO)3 → Mo(CO)3⁺ + Cl + 2 e⁻ (X = Cl)", "ωB97M-V": 11.49, "PBE0-D3(BJ)": 11.68, "r²SCAN-D4": 11.87, "B2GP-PLYP-D3(BJ)": 11.77, "CCSD(T)": 11.67}, {"member": "e⁻ + MoBr(CO)3 → Mo(CO)3⁺ + Br + 2 e⁻ (X = Br)", "ωB97M-V": 10.83, "PBE0-D3(BJ)": 11.13, "r²SCAN-D4": 11.32, "B2GP-PLYP-D3(BJ)": 11.25, "CCSD(T)": 11.11}], "agreement": {"margin": 0.05, "all methods": {"on_each_member's_sign": {"agree": 5, "disagree": 0}, "on_each_pair's_order": {"agree": 8, "disagree": 0, "too_close_to_tell": 2}}, "PBE0-D3(BJ) against ωB97M-V": {"on_each_member's_sign": {"agree": 5, "disagree": 0}, "on_each_pair's_order": {"agree": 9, "disagree": 0, "too_close_to_tell": 1}, "mean_difference": 0.212, "mean_absolute_difference_as_percent_of_the_mean_size": 2.0, "mean_absolute_difference_in_changes_between_members_as_percent_of_their_mean_size": 6.6}, "r²SCAN-D4 against ωB97M-V": {"on_each_member's_sign": {"agree": 5, "disagree": 0}, "on_each_pair's_order": {"agree": 9, "disagree": 0, "too_close_to_tell": 1}, "mean_difference": 0.344, "mean_absolute_difference_as_percent_of_the_mean_size": 3.2, "mean_absolute_difference_in_changes_between_members_as_percent_of_their_mean_size": 11.2}, "B2GP-PLYP-D3(BJ) against ωB97M-V": {"on_each_member's_sign": {"agree": 5, "disagree": 0}, "on_each_pair's_order": {"agree": 9, "disagree": 0, "too_close_to_tell": 1}, "mean_difference": 0.348, "mean_absolute_difference_as_percent_of_the_mean_size": 3.3, "mean_absolute_difference_in_changes_between_members_as_percent_of_their_mean_size": 12.9}, "CCSD(T) against ωB97M-V": {"on_each_member's_sign": {"agree": 4, "disagree": 0}, "on_each_pair's_order": {"agree": 6, "disagree": 0}, "mean_difference": 0.21, "mean_absolute_difference_as_percent_of_the_mean_size": 2.0, "mean_absolute_difference_in_changes_between_members_as_percent_of_their_mean_size": 4.9}}}, {"quantity": "the threshold at 0 K of dissociative attachment, with the electron on what remains, in eV", "methods_and_checks": ["A threshold is the least energy that an electron has to bring for the parts at rest, with no barrier or resonance calculated, and a negative one means that the step gives out energy. Single points in PySCF, in a triple-zeta basis with diffuse functions (quadruple zeta for CCSD(T)), on ωB97X-D3(BJ) structures, with a shared spin–orbit shift and, unless the value is vertical, zero-point energy. A member may never have been made. Each ion has the lowest form that any start reached. Other isomers weren't searched for, and may lie lower. Thresholds of attachment aren't checked against measurements."], "members": [{"member": "e⁻ + MoCp(CO)3 → Mo(CO)3⁻ + Cp (X = Cp)", "ωB97M-V": 2.97, "PBE0-D3(BJ)": 2.54, "r²SCAN-D4": 2.34, "B2GP-PLYP-D3(BJ)": 2.71}, {"member": "e⁻ + MoH(CO)3 → Mo(CO)3⁻ + H (X = H)", "note": "ωB97M-V is 0.48 eV from CCSD(T) for this value, so the main value is unsure.", "ωB97M-V": 0.78, "PBE0-D3(BJ)": 0.38, "r²SCAN-D4": 0.36, "B2GP-PLYP-D3(BJ)": 0.17, "CCSD(T)": 0.3}, {"member": "e⁻ + MoMe(CO)3 → Mo(CO)3⁻ + CH3 (X = Me)", "note": "ωB97M-V is 0.45 eV from CCSD(T) for this value, so the main value is unsure.", "ωB97M-V": 0.68, "PBE0-D3(BJ)": 0.39, "r²SCAN-D4": 0.27, "B2GP-PLYP-D3(BJ)": 0.2, "CCSD(T)": 0.24}, {"member": "e⁻ + MoCl(CO)3 → Mo(CO)3⁻ + Cl (X = Cl)", "note": "ωB97M-V is 0.47 eV from CCSD(T) for this value, so the main value is unsure.", "ωB97M-V": 2.7, "PBE0-D3(BJ)": 2.33, "r²SCAN-D4": 2.31, "B2GP-PLYP-D3(BJ)": 2.19, "CCSD(T)": 2.23}, {"member": "e⁻ + MoBr(CO)3 → Mo(CO)3⁻ + Br (X = Br)", "note": "ωB97M-V is 0.38 eV from CCSD(T) for this value, so the main value is unsure.", "ωB97M-V": 2.04, "PBE0-D3(BJ)": 1.77, "r²SCAN-D4": 1.76, "B2GP-PLYP-D3(BJ)": 1.66, "CCSD(T)": 1.66}], "agreement": {"margin": 0.05, "all methods": {"on_each_member's_sign": {"agree": 5, "disagree": 0}, "on_each_pair's_order": {"agree": 8, "disagree": 0, "too_close_to_tell": 2}}, "PBE0-D3(BJ) against ωB97M-V": {"on_each_member's_sign": {"agree": 5, "disagree": 0}, "on_each_pair's_order": {"agree": 9, "disagree": 0, "too_close_to_tell": 1}, "mean_difference": -0.352, "mean_absolute_difference_as_percent_of_the_mean_size": 19.2, "mean_absolute_difference_in_changes_between_members_as_percent_of_their_mean_size": 6.6}, "r²SCAN-D4 against ωB97M-V": {"on_each_member's_sign": {"agree": 5, "disagree": 0}, "on_each_pair's_order": {"agree": 9, "disagree": 0, "too_close_to_tell": 1}, "mean_difference": -0.426, "mean_absolute_difference_as_percent_of_the_mean_size": 23.2, "mean_absolute_difference_in_changes_between_members_as_percent_of_their_mean_size": 11.2}, "B2GP-PLYP-D3(BJ) against ωB97M-V": {"on_each_member's_sign": {"agree": 5, "disagree": 0}, "on_each_pair's_order": {"agree": 9, "disagree": 0, "too_close_to_tell": 1}, "mean_difference": -0.448, "mean_absolute_difference_as_percent_of_the_mean_size": 24.4, "mean_absolute_difference_in_changes_between_members_as_percent_of_their_mean_size": 12.8}, "CCSD(T) against ωB97M-V": {"on_each_member's_sign": {"agree": 4, "disagree": 0}, "on_each_pair's_order": {"agree": 6, "disagree": 0}, "mean_difference": -0.443, "mean_absolute_difference_as_percent_of_the_mean_size": 28.5, "mean_absolute_difference_in_changes_between_members_as_percent_of_their_mean_size": 4.5}}}]}